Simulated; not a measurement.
{"formula": "Ca2Bi4Sb", "space_group": "I4/mmm", "property": "plasma frequency and Fermi velocity", "method": {"name": "r²SCAN+rVV10", "program": "The DFT code and BoltzTraP2 26.3.1", "known_error": "In our tests on 28 metals, its plasma frequencies missed the measured ones by 13% in the median and were mostly too high, most of all in the magnets Fe and FeSn, at 1.7 and 2.6 times the measured."}, "notes": ["BoltzTraP2 interpolated the bands from 1000 irreducible k-points. The sums over the Fermi surface are at 300 K, without spin–orbit coupling. The plasma frequency is Drude's, unscreened. All electrons are taken to have one mean free path λ, which isn't calculated. Correlations that make electrons heavier are left out."], "structure": {"cell": {"a": 6.769, "c": 9.701}, "sites": [["Ca", "4c", 0, 0.5, 0], ["Bi", "8f", 0.25, 0.25, 0.25], ["Sb", "2a", 0, 0, 0]], "relaxed_in": "r²SCAN+rVV10", "starting_structure": "a calculated one from the Alexandria database"}, "values": {"plasma_frequency_eV": 6.24, "rms_fermi_velocity_1e5_m_per_s": 10.1, "resistivity_times_mean_free_path_1e-16_ohm_m2": 13.4, "lowest_plasma_frequency_eV": 5.21, "highest_plasma_frequency_eV": 6.69, "resistivity_times_mean_free_path_along_best_axis_1e-16_ohm_m2": 11.8, "resistivity_times_mean_free_path_along_worst_axis_1e-16_ohm_m2": 18.6}, "ground_state": {"method": "r²SCAN+rVV10", "program": "dft", "energy_above_hull_meV_per_atom": 129, "magnetic_order": "none"}, "notes_on_the_results": {"notes": ["The plasma frequency is 6.69 eV in the ab plane and 5.21 along c, with a root mean square of 6.24. On their own k-mesh, these sums have 0.46 states per eV and atom at the Fermi level.", "The resistivity times λ is 11.8 × 10⁻¹⁶ Ω m² in the ab plane and 18.6 along c, with a harmonic mean of 13.4.", "The remaining notes are on the crystal's structure and ground state.", "The crystal's relaxation began in space group Fmmm with 7 atoms in the primitive cell, and ended within 0.03 Å of the higher symmetry of space group I4/mmm."]}, "run_times": {"this_property": ["r²SCAN+rVV10 single point with band energies, 7 runs (7 atoms, 6×6×6 k-mesh): from 6 s (bands at 64 k-points) to 27 s (bands at 1,000 k-points) on 16 vCPUs, summing to 96 s.", "BoltzTraP2, band interpolation and Boltzmann transport, 4 runs (7 atoms, 6 bands): from 13 s (428 irreducible k-points) to 19 s (171 irreducible k-points) on 4 vCPUs (Intel Xeon), summing to 62 s.", "Together these used 30 vCPU-minutes."]}}